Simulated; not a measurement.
{"formula": "La2CeAlBr3", "space_group": "P4/mmm", "property": "band gap", "method": {"name": "HSE06, without phonons or spin–orbit coupling", "program": "dft", "known_error": "In our tests HSE06 left no gap in two magnets that are measured to have one of about 1 eV or more."}, "notes": ["The calculation keeps the crystal's symmetry, so it could miss a gap that needs orbitals or charges to order, or atoms to pair.", "The remaining notes are on the crystal's structure and ground state.", "r²SCAN leaves the 4f electron of trivalent Ce at the Fermi level, which can make an insulator a metal. A partly filled 4f shell has several states in r²SCAN, and a calculation can end in one that is up to 0.1 eV per atom above the lowest.", "Without a U, r²SCAN+rVV10 can turn an insulating oxide or halide with moments into a metal.", "r²SCAN+rVV10 can give a metal moments that are too large, or that the real one lacks, and can choose the wrong order."], "caution": "Some of these results are doubtful; see the notes after them.", "structure": {"cell": {"a": 6.129, "c": 6.122}, "sites": [["La", "2e", 0, 0.5, 0.5], ["Ce", "1a", 0, 0, 0], ["Al", "1b", 0, 0, 0.5], ["Br", "1d", 0.5, 0.5, 0.5], ["Br", "2f", 0, 0.5, 0]], "relaxed_in": "r²SCAN+rVV10", "starting_structure": "a calculated one from the Open Quantum Materials Database"}, "values": {"band_gap_eV": 0.0}, "ground_state": {"method": "r²SCAN+rVV10", "program": "dft", "energy_above_hull_meV_per_atom": 21, "band_gap_eV": 0.0, "magnetic_order": "antiferromagnetic", "kind_of_order_is_decided_in_this_method": false}, "notes_on_the_results": {"notes": ["HSE06's state is the lower of two that were found with the d or f orbitals filled differently, by 8 meV per atom.", "The remaining notes are on the crystal's structure and ground state.", "The magnetic order is undecided, since the states that were compared may fill their orbitals differently."]}, "run_times": {"this_property": ["HSE06 single point with band energies, 2 runs (14 atoms, 54 k-points, bands at 6 k-points, spin-polarised): 22 to 27 min each on 32 vCPUs (Intel Xeon).", "PBEsol+U single point, 4 runs (14 atoms, 8 k-points, spin-polarised): 43 s to 3.7 min each on 4 vCPUs (Intel Xeon), summing to 7.9 min.", "PBEsol+U search for the lowest filling of the orbitals (14 atoms, 8 k-points, spin-polarised, light settings): 5.4 min on 4 vCPUs (Intel Xeon).", "Together these used 27 vCPU-hours."]}}